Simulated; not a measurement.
{"molecule": "SiCl3(NEt2)", "what": "The cross section and rate for the ionisation of trichloro(diethylamino)silane by electrons, with its polarisability, in the gas", "formula": "C4H10Cl3NSi", "ligands": {"NEt2": "diethylamido"}, "about": "Each species is calculated as one molecule in vacuum, in its lowest form found. Molecules are chosen to fill series, and some have never been made.", "series": ["The ions of MCl3(NEt2), in the gas", "The ions of Si(NEt2)X3, in the gas", "The ions of SiCl3X, in the gas", "The ions of SiClₙ(NEt2), in the gas"], "method": {"structure": "The lowest form found of the neutral, a singlet, from starts that the learned potential OrbMol-v2 proposed. It was relaxed in ωB97X-D3(BJ), in PySCF.", "cross_section": "The binary-encounter-Bethe (BEB) model of Kim and Rudd (Phys. Rev. A 50, 3954), a formula with no fitted constant, on the binding and kinetic energies of Hartree–Fock orbitals from PySCF 2.15.1. Those are in def2-TZVP. The level with the largest share (98%) of the orbital that ωB97X-D3(BJ)'s ion lacks is moved to ωB97M-V's vertical ionisation energy, as is any that lies above that, and the others keep Hartree–Fock's energies, which are often too deep. The rates depend strongly on those levels, so they're rougher than the peak. It's the total over all the ions that a collision gives, but leaves out excitation followed by autoionisation. Orbitals of like energies are listed together. Atoms beyond Ne have that basis uncontracted, and SBKJC core potentials, after Huo and Kim (Chem. Phys. Lett. 319, 576). Ionisation from those cores is left out.", "on_G₀W₀'s_levels": "The same sum, on ωB97X-D3(BJ)'s orbitals in that basis, with their binding energies from PySCF's G₀W₀ (density-fitted, by analytic continuation), and with no level moved. Each estimates a band of the photoelectron spectrum, without spin–orbit coupling, though beyond about 20 eV a real band often breaks up into satellites. Levels that DFT puts deeper than 40 eV only keep DFT's energies, and are marked so. A level's make-up is Löwdin's, in the free atoms' orbitals.", "dipole_and_polarisability": "ωB97M-V without its VV10 term, in PySCF, with all electrons in x2c-TZVPPall and diffuse functions. The polarisability is the electronic part alone, from the dipole in small static fields."}, "checks_against_measurements": ["On 13 measured peak cross sections of main-group molecules (etchants, CO2 and halides of Si, Ga, Ge and Sn), BEB on Hartree–Fock's levels is off by a mean of 1.54 Å² (20.6%), and it misses the limits that were set beforehand (20% in values, 50% in their differences, and 85% of those with the right sign). Its mean signed error is -9.8%, and its largest is 3.71 Å². Its differences between related molecules are 38% off, and 10 of the 11 that are clearly not zero have the right sign. On those 13, BEB on G₀W₀'s levels is off by 22.7%, and misses the limits too. On 7 more (alcohols, oxides of nitrogen and C2H2), which are too few to judge, the two are off by 12.5% and 20.6%, or 16.1% and 19.5% with a rough value for SiMe4.", "The rates, and the cross sections away from the peak, aren't checked.", "On 240 measured photoelectron bands up to 20 eV, of 50 small closed-shell molecules with no metal (matched in order), G₀W₀ is off by a mean of 0.24 eV (1.6%) and at most 1.0 eV, which passes the limit of 3% that was set beforehand. On 58 measured first bands of closed shells, many with heavy atoms, G₀W₀ is off by a mean of 0.15 eV (1.3%) and at most 0.5 eV, which passes the limit of 3% that was set beforehand. Radicals' aren't checked.", "On 16 measured polarisabilities (of hydrides, halides, three metallocenes and OsO4), ωB97M-V is off by a mean of 0.31 Å³ (3.6%), which passes the limit of 6% that was set beforehand, as do its trends. It had no case like this one, so this counts as unchecked."], "vertical_ionisation_energy_eV": {"ωB97M-V": 8.9, "PBE0-D3(BJ)": 8.7, "r²SCAN-D4": 8.56, "B2GP-PLYP-D3(BJ)": 8.89}, "Hartree–Fock_orbitals_[binding_eV,kinetic_eV,electrons]": [[10.3, 43.3, 2, "moved to the ionisation energy"], [12.3, 25.0, 2], [12.7, 25.1, 4], [12.9, 31.4, 2], [13.5, 24.2, 6], [13.6, 30.8, 2], [14.2, 29.1, 2], [14.4, 33.1, 2], [15.0, 27.1, 4], [15.4, 22.7, 2], [15.9, 28.1, 4], [16.5, 28.1, 2], [17.8, 21.8, 2], [18.0, 28.3, 2], [19.4, 26.8, 2], [22.3, 34.2, 2], [23.7, 35.0, 2], [26.7, 38.0, 2], [28.3, 36.3, 2], [29.8, 14.9, 4], [30.9, 14.7, 2], [33.5, 43.3, 2], [306.1, 435.9, 8], [423.4, 601.8, 2]], "BEB_cross_section_Å²": {"10 eV": 0.158, "12 eV": 0.452, "15 eV": 2.13, "20 eV": 7.43, "30 eV": 15.3, "50 eV": 22.1, "70 eV": 23.6, "100 eV": 23.0, "200 eV": 18.1, "500 eV": 10.5, "1000 eV": 6.37}, "its_peak": {"eV": 74, "Å²": 23.6}, "BEB_rate_coefficient_for_Maxwellian_electrons_m³_per_s": {"kT = 2 eV": {"value": 3.8e-16, "with_the_methods'_highest_and_lowest_ionisation_energies": [3.8e-16, 4.4e-16]}, "kT = 3 eV": {"value": 3.5e-15, "with_the_methods'_highest_and_lowest_ionisation_energies": [3.5e-15, 3.7e-15]}, "kT = 5 eV": {"value": 2.6e-14, "with_the_methods'_highest_and_lowest_ionisation_energies": [2.6e-14, 2.7e-14]}, "kT = 10 eV": {"value": 1.5e-13, "with_the_methods'_highest_and_lowest_ionisation_energies": [1.5e-13, 1.5e-13]}}, "on_G₀W₀'s_levels": {"G₀W₀_levels_[binding_eV,kinetic_eV,electrons,make-up]": [[9.2, 44.3, 2, "64% N 2p"], [11.6, 25.3, 2, "100% Cl 3p"], [11.9, 25.5, 4, "92% Cl 3p"], [12.1, 32.4, 2, "31% Cl 3p, 28% C 2p"], [12.7, 24.5, 4, "84% Cl 3p"], [12.8, 30.2, 2, "37% C 2p, 32% H 1s"], [12.9, 25.3, 2, "55% Cl 3p, 22% C 2p"], [13.5, 29.7, 2, "48% C 2p, 37% H 1s"], [13.5, 33.7, 2, "73% C 2p"], [14.0, 27.7, 2, "43% C 2p, 29% H 1s"], [14.1, 28.5, 2, "44% Cl 3p, 33% C 2p"], [14.4, 23.1, 2, "72% Cl 3p"], [14.9, 28.0, 4, "45% C 2p, 20% H 1s"], [15.3, 28.1, 2, "49% C 2p"], [16.5, 22.7, 2, "32% C 2p, 31% Cl 3p"], [16.6, 28.4, 2, "49% C 2p, 20% N 2p"], [17.8, 27.6, 2, "30% C 2p"], [20.0, 34.0, 2, "25% H 1s, 23% C 2s"], [21.2, 35.9, 2, "35% C 2s, 30% H 1s"], [23.4, 38.9, 2, "42% C 2s, 26% H 1s"], [24.7, 37.3, 2, "57% C 2s, 25% H 1s"], [25.2, 15.0, 4, "84% Cl 3s"], [26.1, 15.8, 2, "70% Cl 3s"], [28.5, 42.6, 2, "40% N 2s, 23% C 2s"], [280.1, 435.5, 8, "99% C 1s", "DFT's"], [392.3, 601.3, 2, "100% N 1s", "DFT's"]], "BEB_cross_section_Å²": {"10 eV": 0.0972, "12 eV": 0.421, "15 eV": 3.04, "20 eV": 9.26, "30 eV": 18.1, "50 eV": 25.2, "70 eV": 26.5, "100 eV": 25.6, "200 eV": 20.0, "500 eV": 11.5, "1000 eV": 6.93}, "its_peak": {"eV": 72, "Å²": 26.5}, "BEB_rate_coefficient_for_Maxwellian_electrons_m³_per_s": {"kT = 2 eV": 4.6e-16, "kT = 3 eV": 4.4e-15, "kT = 5 eV": 3.2e-14, "kT = 10 eV": 1.8e-13}, "agreement": "Its first level, at 9.24 eV, is 4% above ωB97M-V's vertical ionisation energy. Its peak is 12% above that on Hartree–Fock's levels, and its rate at kT = 3 eV is 25% above theirs."}, "in_ωB97M-V": {"dipole_moment_D": 2.77, "mean_polarisability_Å³": 18.0}, "atoms_in_ωB97X-D3(BJ)_Å": "Si 0.000 0.000 0.000; Cl 0.807 -0.660 -1.759; Cl -1.979 0.324 -0.320; Cl 0.231 -1.540 1.313; C 0.522 3.308 -1.002; C 0.200 2.743 0.379; N 0.726 1.394 0.591; C 2.121 1.309 1.036; C 2.271 1.498 2.542; H 0.157 4.343 -1.098; H 1.607 3.310 -1.191; H 0.046 2.701 -1.789; H 0.613 3.395 1.167; H -0.888 2.729 0.535; H 2.721 2.056 0.487; H 2.532 0.328 0.745; H 3.332 1.457 2.836; H 1.869 2.470 2.865; H 1.727 0.708 3.082", "run_times": ["ωB97X-D3(BJ) relaxations of a neutral species, with its vibrations, and its single points in four functionals and with spin–orbit coupling, and its ions at that structure, its Hartree–Fock orbitals and its dipole in small fields, in PySCF (19 atoms): 1,209 s on 8 vCPUs (AMD EPYC).", "ωB97X-D3(BJ) single points of a neutral and its cation, with the neutral's Hartree–Fock orbitals and G0W0 levels, in PySCF (19 atoms): 206 s on 8 vCPUs (Intel Xeon)."]}